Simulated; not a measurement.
{"formula": "Mn2OF2", "space_group": "P1", "property": "effective masses", "method": {"name": "r²SCAN+U without spin–orbit coupling or phonons, as the bare bands' conductivity masses, averaged over each edge's carriers at 300 K", "program": "The DFT code and BoltzTraP2 26.3.1"}, "notes": ["A carrier's mass is the harmonic mean over directions.", "The distance to the next band is the least at one k-point, among the states within 0.1 eV of the edge.", "A density-of-states mass is that of one band with both spins which would hold as many carriers.", "The moments are held in their order, which a real crystal may have lost at 300 K. Another order, even of nearly the same energy, can halve or double a heavy mass.", "Values are capped at 50 mₑ. A heavier mass is only rough, and the interpolation's noise can make it far too light.", "These masses can depend strongly on the U, and with the same U two codes differed by a quarter in one of our tests. Real carriers in such a crystal may hop as small polarons, which are left out.", "Coordinates of k are in the reciprocal axes of the conventional cell.", "The remaining notes are on the crystal's structure and ground state.", "In our tests on five chlorides and bromides, the gap in r²SCAN with a U was up to 1.5 eV too narrow. We have tested no fluoride, whose gap may be several eV too narrow.", "r²SCAN+U can choose the wrong magnetic order, or give one to a crystal that really has none."], "caution": "Some of these results are doubtful; see the notes after them.", "structure": {"cell": {"a": 8.673, "b": 8.735, "c": 8.762, "alpha": 109.5, "beta": 109.48, "gamma": 109.15}, "sites": [["Mn", "1a", 0, 0, 0], ["Mn", "1a", 0, 0.247, 0.7869], ["Mn", "1a", 0.0027, 0.7388, 0.2729], ["Mn", "1a", 0.0509, 0.4842, 0.5818], ["Mn", "1a", 0.2383, 0.7013, 0.0044], ["Mn", "1a", 0.2419, 0.4094, 0.2236], ["Mn", "1a", 0.298, 0.9558, 0.7707], ["Mn", "1a", 0.3095, 0.2619, 0.5198], ["Mn", "1a", 0.4706, 0.9525, 0.4599], ["Mn", "1a", 0.4816, 0.183, 0.2309], ["Mn", "1a", 0.5035, 0.7036, 0.7775], ["Mn", "1a", 0.5546, 0.4703, 0.0349], ["Mn", "1a", 0.7404, 0.1975, 0.0222], ["Mn", "1a", 0.7425, 0.9793, 0.2888], ["Mn", "1a", 0.7655, 0.5045, 0.7936], ["Mn", "1a", 0.7942, 0.7525, 0.5042], ["O", "1a", 0.248, 0.1767, 0.2475], ["O", "1a", 0.2924, 0.7376, 0.8055], ["O", "1a", 0.476, 0.9378, 0.2251], ["O", "1a", 0.5003, 0.2052, 0.0059], ["O", "1a", 0.5157, 0.4773, 0.7889], ["O", "1a", 0.766, 0.7469, 0.2582], ["O", "1a", 0.9701, 0.2237, -0.0007], ["O", "1a", 0.9789, 0.4685, 0.7772], ["F", "1a", -0.0049, 0.6647, 0.485], ["F", "1a", 0.0202, 0.7822, 0.0515], ["F", "1a", 0.0534, 0.2031, 0.5404], ["F", "1a", 0.0643, 0.9917, 0.7656], ["F", "1a", 0.2298, 0.6741, 0.2802], ["F", "1a", 0.2501, 0.9935, 0.5177], ["F", "1a", 0.2559, 0.4911, 0.4866], ["F", "1a", 0.2986, 0.4649, 0.0116], ["F", "1a", 0.5294, 0.941, 0.7109], ["F", "1a", 0.5448, 0.4968, 0.3404], ["F", "1a", 0.5735, 0.2408, 0.5403], ["F", "1a", 0.7479, 0.9431, 0.037], ["F", "1a", 0.7505, 0.9917, 0.5587], ["F", "1a", 0.7584, 0.7343, 0.7299], ["F", "1a", 0.8052, 0.261, 0.3157], ["F", "1a", 0.8191, 0.4648, 0.0391]], "relaxed_in": "r²SCAN+U (U = 1.7 eV on Mn)", "starting_structure": "a calculated one from the Materials Project"}, "values": {"electron_mass_mₑ": 0.48, "electron_masses_by_direction_mₑ": {"at 13° from a": 0.47, "at 15° from [01−1]": 0.48, "at 19° from the normal to the ab plane": 0.5}, "electron_density_of_states_mass_mₑ": 0.38, "effective_density_of_conduction_states_at_300_K_per_cm3": 5.9e+18, "conduction_bottom_at": "Γ", "distance_to_the_next_conduction_band_of_its_spin_eV": 1.86, "distance_to_the_conduction_bottom_of_the_other_spin_eV": 0.02, "hole_mass_mₑ": "over 50", "hole_masses_by_direction_mₑ": {"at 8° from [011]": "over 50", "at 12° from [101]": "over 50", "at 8° from [110]": "over 50"}, "hole_density_of_states_mass_mₑ": 11, "effective_density_of_valence_states_at_300_K_per_cm3": 9.2e+20, "valence_top_at": "near k = (−0.27, 0.2, 0.4)", "distance_to_the_next_valence_band_of_its_spin_eV": 0.2, "distance_to_the_valence_top_of_the_other_spin_eV": 0.23}, "ground_state": {"method": "r²SCAN+U", "program": "dft", "energy_above_hull_meV_per_atom": 50, "magnetic_order": "ferrimagnetic"}, "notes_on_the_results": {"notes": ["Holes, whose edge lies at a point near k = (−0.27, 0.2, 0.4): 50 mₑ at 8° from [011], 82 at 12° from [101] and 160 at 8° from [110], with a harmonic mean of 79. Their density-of-states mass, that of one band with both spins which would hold as many carriers as all their valleys do, is 11.1 mₑ. At the edge's own wavevector, the next band of its spin lies 0.25 eV lower. Among the states within 0.1 eV of the edge, that vertical distance falls to about 0.20 eV. The other spin's edge lies about 0.23 eV lower.", "The remaining notes are on the crystal's structure and ground state.", "Its opposed Mn moments are equal, as in an antiferromagnet, and it counts as ferrimagnetic only because no symmetry relates their sites."], "on_the_method": {"known_error": "We have no test on magnets or on bands as narrow as its holes', whose masses depend strongly on the functional and the U, and whose real carriers often hop as small polarons."}}, "run_times": {"this_property": ["r²SCAN+U single point with band energies, 6 runs (40 atoms, 120 k-points, spin-polarised): from 5.0 min (bands at 63 k-points) to 11 min (bands at 320 k-points) on 16 vCPUs (Intel Xeon), summing to 44 min.", "BoltzTraP2, band interpolation and Boltzmann transport (40 atoms, 7 bands, 430 irreducible k-points): 5 s on 4 vCPUs (Intel Xeon).", "Together these used 12 vCPU-hours."]}}